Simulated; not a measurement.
{"formula": "BaPd2S4", "space_group": "P2_1/m", "property": "point defect", "of": {"defect": "O on S's site", "site": ["S", "2e", 0.7964, 0.25, 0.5094]}, "method": {"name": "r²SCAN supercell at one k-point, searched from several starting structures in PBEsol, corrected for its size, and set against HSE06's band edges", "program": "VASP 6.6.1, with our DFT code for the band edges and the permittivity, and pydefect 0.10.1 for the correction", "known_error": "This sort of defect wasn't checked systematically, but donors' levels deeper than 0.1 eV were 0.4 eV from measured ones on average, and anion vacancies' 0.6 eV; formation energies were 0.5 eV off for Schottky and Frenkel pairs, nearly all in halides, and a like calculation of neutral oxygen vacancies was 0.8 eV off."}, "notes": ["An electron that might trap itself beside it wasn't sought. Only the nearest neighbours are listed, so longer bonds may be left out."], "caution": "Some of these results are doubtful; see the notes after them.", "structure": {"cell": {"a": 6.753, "b": 6.82, "c": 7.269, "beta": 110.05}, "sites": [["Ba", "2e", 0.285, 0.25, 0.4945], ["Pd", "2a", 0, 0, 0], ["Pd", "2e", 0.517, 0.25, 0.0109], ["S", "2e", 0.0263, 0.25, 0.7876], ["S", "2e", 0.7964, 0.25, 0.5094], ["S", "4f", 0.3675, 0.0046, 0.1443]], "relaxed_in": "r²SCAN", "starting_structure": "a calculated one from the Materials Project"}, "values": {"stable_charges": null, "transition_levels": null, "formation_energy_with_fermi_level_at_valence_band_top_eV": null, "formation_energy_with_fermi_level_in_mid_gap_eV": null}, "ground_state": {"method": "r²SCAN", "program": "our DFT code", "energy_above_hull_meV_per_atom": 0, "magnetic_order": "none"}, "notes_on_the_results": {"notes": ["Charges from +2 to −2 were calculated, in a supercell of 56 atoms whose images lie 10.5 Å apart. There, at one mean-value k-point, away from Γ, VASP relaxed 18 defect structures with PBEsol, and then, with r²SCAN, the best at each charge that the defect held. A relaxation stops, often at its first step in the second functional, once it is predicted to gain under 4 meV more in the first or 8 meV in the second, and that gain is counted. One that runs out of steps may have up to 50 meV left. The size correction (after Kumagai and Oba) uses a static permittivity of 12.5 to 15.5 by axis. Of three sites it is on the one that is lowest at a charge of 0, by 0.94 and 1.08 eV in PBEsol. Its other charges were started only there, and on another site its levels may differ.", "The band edges are HSE06's, by our DFT code, 1.8 eV apart. Aligned by the mean electrostatic potential, HSE06's valence-band top lies 0.50 eV below r²SCAN's, and its conduction-band bottom 0.21 eV above r²SCAN's, whose gap is 1.07 eV with the supercell's settings. Unless it is said below, a deep level stays put while those edges move, so its depth changes by that edge's shift.", "The defect's levels aren't settled, since the search for a trapped hole found only one that has at most a quarter of its orbital on any one atom, and whose depth this method can't give.", "What follows is what came out all the same, and none of it is settled. The states that are counted give no level in the gap.", "At a charge of 0, it has 1 S at 1.58 Å, where S had 1 S at 2.09 Å, and lies 0.6 Å off the site.", "Formation energy, not settled: 1.29 eV with the Fermi level in mid-gap (1.29 eV at the valence-band top and 1.29 eV at the conduction-band bottom), under the conditions of growth that favour the defect most, with chemical potentials, counted from the elements at 0 K, of −2.46 eV for O and −0.33 eV for S, in equilibrium with solid PdS from the Materials Project, solid BaS from the Materials Project and solid BaSO₄ from the Materials Project.", "These further numbers aren't settled. At a charge of +1 the search for a trapped hole found one that is bound by 0.05 eV, but only 20% of it lies on its leading atom. The distortion that traps the hole costs 0.33 eV, so that its light would peak at 1.40 eV.", "The remaining notes are on the crystal's structure and ground state.", "At its size, the gap in r²SCAN is typically 20 to 40% too narrow, by our tests, and can be under half the real one."]}, "run_times": {"this_property": ["Our DFT code, r²SCAN single point (14 atoms, 36 k-points): 8 s on 4 vCPUs (AMD EPYC).", "Our DFT code, HSE06 single point with band energies (14 atoms, 48 k-points, bands at 3 k-points): 3.5 min on 16 vCPUs (AMD EPYC).", "Our DFT code, r²SCAN single point with band energies (14 atoms, 72 k-points, bands at 4 k-points): 13 s on 4 vCPUs (AMD EPYC).", "Our DFT code, r²SCAN DFPT Γ-point phonons, permittivity and Born charges with their ground state (14 atoms, 72 k-points, further k-points of its own for the field's response): 58 s on 16 vCPUs (AMD EPYC).", "pydefect, finite-size charge corrections, 17 runs: 2 to 3 s each on 4 vCPUs (AMD EPYC), summing to 37 s.", "Its runs, timed or not, include those on the perfect crystal, and any on an element, but not those behind its hull of competing phases."]}}